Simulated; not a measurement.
{"formula": "BaMg4Ga", "space_group": "Pmma", "property": "electric field gradients and quadrupole couplings", "method": {"name": "r²SCAN", "program": "dft", "known_error": "In our tests on 74 crystals, 83 quadrupole couplings of various elements lay typically 10% from the measured ones, and within 25% four times in five, though small ones can be far off."}, "notes": ["The gradients are for atoms at rest. Vzz is the tensor's principal value of largest size. A coupling is the size of eQVzz/h, for the isotope's tabulated quadrupole moment Q (Stone, IAEA, INDC(NDS)-0833, 2021). A site's number counts its element's sites in the structure's order."], "caution": "Some of these results are doubtful; see the notes after them.", "structure": {"cell": {"a": 8.642, "b": 4.57, "c": 8.299}, "sites": [["Ba", "2e", 0.25, 0, 0.3945], ["Mg", "2a", 0, 0, 0], ["Mg", "2f", 0.25, 0.5, 0.0436], ["Mg", "4j", 0.066, 0.5, 0.719], ["Ga", "2e", 0.25, 0, 0.8023]], "relaxed_in": "r²SCAN", "starting_structure": "a calculated one from the Alexandria database"}, "values": {"sites": {"Ba": {"Vzz_1e21_V_per_m2": 5.95, "asymmetry": 0.35, "isotope": "137Ba", "quadrupole_coupling_size_MHz": 33.9, "highest_NQR_line_MHz": 17.3}, "Mg1": {"Vzz_1e21_V_per_m2": -1.52, "asymmetry": 0.52, "isotope": "25Mg", "quadrupole_coupling_size_MHz": 7.3, "highest_NQR_line_MHz": 2.09}, "Mg2": {"Vzz_1e21_V_per_m2": -0.29, "asymmetry": 0.4, "isotope": "25Mg", "quadrupole_coupling_size_MHz": 1.37, "highest_NQR_line_MHz": 0.4}, "Mg3": {"Vzz_1e21_V_per_m2": -0.29, "asymmetry": 0.76, "isotope": "25Mg", "quadrupole_coupling_size_MHz": 1.41, "highest_NQR_line_MHz": 0.388}, "Ga": {"Vzz_1e21_V_per_m2": -3.71, "asymmetry": 0.2, "Vzz_axis": "along b", "isotope": "69Ga", "quadrupole_coupling_size_MHz": 15.3, "highest_NQR_line_MHz": 7.72}}}, "ground_state": {"method": "r²SCAN", "program": "dft", "energy_above_hull_meV_per_atom": 37, "magnetic_order": "none"}, "notes_on_the_results": {"notes": ["By Löwdin's projections, Ga's p orbital along the axis of Vzz holds 1.37 electrons, and the two across it 1.18 each on average. These counts move charge from anions to cations, so they compare only between sites with like neighbours, and to about 0.03 electron. In our tests an imbalance of under 0.2 electron followed the gradient poorly.", "At Ba, Mg1, Mg2 and Mg3, a coarser mesh of k-points may change the gradient by up to a quarter, or by 0.04 × 10²¹ V/m² where it is small."]}, "run_times": {"this_property": ["r²SCAN single point with electric field gradients, 2 runs (12 atoms): 9 s (270 k-points) and 15 s (600 k-points) on 16 vCPUs (AMD EPYC).", "r²SCAN single point (12 atoms, 270 k-points): 12 s on 16 vCPUs (AMD EPYC).", "Together these used 9.6 vCPU-minutes."]}}